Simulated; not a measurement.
{"formula": "CsK2AsF6", "space_group": "P2_1/c", "property": "effective masses", "method": {"name": "r²SCAN without spin–orbit coupling or phonons, as the bare bands' conductivity masses, averaged over each edge's carriers at 300 K", "program": "The DFT code and BoltzTraP2 26.3.1", "known_error": "We have no test on bands as narrow as its holes', whose masses depend strongly on the functional, and whose real carriers often hop as small polarons, while in our tests the electrons' masses of 12 semiconductors were 8% off HSE06's."}, "notes": ["A carrier's mass is the harmonic mean over directions.", "The distance to the next band is the least at one k-point, among the states within 0.1 eV of the edge.", "Spin–orbit coupling splits a degenerate valence top, and can make the holes' density-of-states mass lighter.", "Coordinates of k are in the reciprocal axes of the conventional cell.", "The remaining notes are on the crystal's structure and ground state.", "The gap of a halide in r²SCAN is typically 25 to 35% too narrow, by our tests."], "values": {"electron_mass_mₑ": 2.2, "electron_masses_by_direction_mₑ": {"at 3° from a": 1.4, "along b": 2.0, "at 3° from the normal to the ab plane": 6.2}, "electron_density_of_states_mass_mₑ": 4.3, "effective_density_of_conduction_states_at_300_K_per_cm3": 2.3e+20, "conduction_bottom_at": "zone-boundary point k = (0, 0.5, 0.5)", "distance_to_the_next_conduction_band_eV": 0.0, "hole_mass_mₑ": 7.8, "hole_masses_by_direction_mₑ": {"along b": 4.6, "at 5° from a": 7.5, "at 5° from the normal to the ab plane": 30}, "hole_density_of_states_mass_mₑ": 13, "effective_density_of_valence_states_at_300_K_per_cm3": 1.2e+21, "valence_top_at": "zone-boundary point k = (0, 0.5, 0.5)", "distance_to_the_next_valence_band_eV": 0.0}, "structure": {"cell": {"a": 6.305, "b": 6.9, "c": 10.841, "beta": 124.09}, "sites": [["Cs", "2a", 0, 0, 0], ["K", "4e", 0.2173, 0.0294, 0.7255], ["As", "2d", 0.5, 0, 0.5], ["F", "4e", 0.202, 0.1475, 0.4814], ["F", "4e", 0.2376, 0.7201, 0.8768], ["F", "4e", 0.4333, 0.1274, 0.3085]], "relaxed_in": "r²SCAN", "starting_structure": "a calculated one from the Alexandria database"}, "ground_state": {"method": "r²SCAN", "program": "dft", "energy_above_hull_meV_per_atom": 96, "magnetic_order": "none"}, "notes_on_the_results": {"notes": ["Two bands meet at the conduction bottom, to within 5 meV.", "Two bands meet at the valence top, to within 5 meV."]}, "run_times": {"this_property": ["r²SCAN single point with band energies, 6 runs (20 atoms, 24 k-points): from 13 s (bands at 45 k-points) to 29 s (bands at 320 k-points) on 16 vCPUs (Intel Xeon), summing to 2.3 min.", "BoltzTraP2, band interpolation and Boltzmann transport (20 atoms, 5 bands, 646 irreducible k-points): 21 s on 4 vCPUs (AMD EPYC).", "Together these used 38 vCPU-minutes."]}}